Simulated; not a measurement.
{"formula": "AgTe2", "space_group": "P6_3/mmc", "property": "plasma frequency and Fermi velocity", "method": {"name": "r²SCAN+rVV10", "program": "The DFT code and BoltzTraP2 26.3.1", "known_error": "In our tests on 28 metals, its plasma frequencies missed the measured ones by 13% in the median and were mostly too high, most of all in the magnets Fe and FeSn, at 1.7 and 2.6 times the measured."}, "notes": ["BoltzTraP2 interpolated the bands from 3972 irreducible k-points. The sums over the Fermi surface are at 300 K, without spin–orbit coupling. The plasma frequency is Drude's, unscreened. All electrons are taken to have one mean free path λ, which isn't calculated. Correlations that make electrons heavier are left out."], "values": {"plasma_frequency_eV": 3.9, "rms_fermi_velocity_1e5_m_per_s": 6.19, "resistivity_times_mean_free_path_1e-16_ohm_m2": 20.6, "lowest_plasma_frequency_eV": 3.76, "highest_plasma_frequency_eV": 4.17, "resistivity_times_mean_free_path_along_best_axis_1e-16_ohm_m2": 18.2, "resistivity_times_mean_free_path_along_worst_axis_1e-16_ohm_m2": 22.0}, "structure": {"cell": {"a": 4.343, "c": 11.246}, "sites": [["Ag", "2a", 0, 0, 0], ["Te", "4f", "1/3", "2/3", 0.1291]], "relaxed_in": "r²SCAN+rVV10", "starting_structure": "a calculated one from the Alexandria database"}, "ground_state": {"method": "r²SCAN+rVV10", "program": "dft", "energy_above_hull_meV_per_atom": 54, "magnetic_order": "none"}, "notes_on_the_results": {"notes": ["The plasma frequency is 3.76 eV in the ab plane and 4.17 along c, with a root mean square of 3.90. On their own k-mesh, these sums have 0.47 states per eV and atom at the Fermi level.", "The resistivity times λ is 22.0 × 10⁻¹⁶ Ω m² in the ab plane and 18.2 along c, with a harmonic mean of 20.6.", "The remaining notes are on the crystal's structure and ground state.", "Another structure of this formula, one built by analogy with a form of CuTe₂, in space group Pa-3, lies 45 meV per atom below the crystal."]}, "run_times": {"this_property": ["r²SCAN+rVV10 single point with band energies, 2 runs (6 atoms, 324 k-points): 18 s (bands at 48 k-points) and 25 s (bands at 108 k-points) on 4 vCPUs (Intel Xeon).", "r²SCAN+rVV10 single point with band energies, 11 runs (6 atoms, 324 k-points): from 5 s (bands at 320 k-points) to 39 s (bands at 1,521 k-points) on 16 vCPUs, summing to 3.2 min.", "BoltzTraP2, band interpolation and Boltzmann transport, 5 runs (6 atoms, 4 bands): from 5 s (48 irreducible k-points) to 25 s (1,521 irreducible k-points) on 4 vCPUs (AMD EPYC), summing to 50 s.", "BoltzTraP2, band interpolation and Boltzmann transport (6 atoms, 4 bands, 3,972 irreducible k-points): 92 s on 32 vCPUs (AMD EPYC).", "Together these used 1.8 vCPU-hours."]}}